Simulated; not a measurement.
{"formula": "FeGeAsO", "space_group": "P4/nmm", "property": "electric field gradients and quadrupole couplings", "method": {"name": "r²SCAN+rVV10", "program": "dft", "known_error": "In our tests on 74 crystals, none a known magnet or with a U, 83 quadrupole couplings lay typically 10% from the measured ones, but small ones can be far off, and in four salts with nearly degenerate d orbitals Fe's Mössbauer splittings were mostly 1.6 to 3 times too large."}, "notes": ["The gradients are for atoms at rest. Vzz is the tensor's principal value of largest size. A coupling is the size of eQVzz/h, for the isotope's tabulated quadrupole moment Q (Stone, IAEA, INDC(NDS)-0833, 2021).", "The gradients are those of the magnetic state, whose order, uneven filling of the orbitals or slight distortion can give a site a gradient or an asymmetry that the structure's symmetry forbids. Where it makes a site's atoms differ, the largest is given. An NQR line leaves out the hyperfine field of that order, which would split it.", "The remaining notes are on the crystal's structure and ground state.", "r²SCAN+rVV10 can give a metal moments that are too large, or that the real one lacks, and can choose the wrong order."], "caution": "Some of these results are doubtful; see the notes after them.", "values": {"sites": {"Fe": {"Vzz_1e21_V_per_m2": 1.38, "asymmetry": 0.06}, "Ge": {"Vzz_1e21_V_per_m2": -3.38, "asymmetry": 0.04, "isotope": "73Ge", "quadrupole_coupling_size_MHz": 16.0, "highest_NQR_line_MHz": 2.67}, "As": {"Vzz_1e21_V_per_m2": -4.92, "asymmetry": 0.13, "Vzz_axis": "along c", "isotope": "75As", "quadrupole_coupling_size_MHz": 37.0, "highest_NQR_line_MHz": 18.6}, "O": {"Vzz_1e21_V_per_m2": -4.46, "asymmetry": 0.15, "isotope": "17O", "quadrupole_coupling_size_MHz": 2.76, "highest_NQR_line_MHz": 0.825}}}, "structure": {"origin_choice": 2, "cell": {"a": 4.118, "c": 8.888}, "sites": [["Fe", "2c", 0.25, 0.25, 0.4969], ["Ge", "2a", 0.75, 0.25, 0], ["As", "2c", 0.25, 0.25, 0.8326], ["O", "2b", 0.75, 0.25, 0.5]], "relaxed_in": "r²SCAN+rVV10", "starting_structure": "a calculated one from the Open Quantum Materials Database"}, "ground_state": {"method": "r²SCAN+rVV10", "program": "dft", "energy_above_hull_meV_per_atom": 460, "magnetic_order": "antiferromagnetic"}, "notes_on_the_results": {"notes": ["At As, a coarser mesh of k-points changes the gradient by 9%.", "By Löwdin's projections, As's p orbital along the axis of Vzz holds 1.23 electrons, and the two across it 1.05 each on average. These counts move charge from anions to cations, so they compare only between sites with like neighbours, and to about 0.03 electron. In our tests an imbalance of under 0.2 electron followed the gradient poorly.", "At Fe, Ge and O, a coarser mesh of k-points may change the gradient by up to a quarter, or by 0.04 × 10²¹ V/m² where it is small.", "The remaining notes are on the crystal's structure and ground state.", "In its magnetic order, a distortion strains the crystal by up to 0.4%, which is averaged out in the structure that is given."]}, "run_times": {"this_property": ["r²SCAN+rVV10 single point with electric field gradients, 2 runs (16 atoms, spin-polarised): 60 s (288 k-points) and 89 s (648 k-points) on 16 vCPUs (AMD EPYC).", "r²SCAN+rVV10 single point (16 atoms, 288 k-points, spin-polarised): 59 s on 16 vCPUs (AMD EPYC).", "Together these used 55 vCPU-minutes."]}}